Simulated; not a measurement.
{"formula": "C17H16N4", "space_group": "Pc", "property": "effective masses", "method": {"name": "r²SCAN+rVV10 without spin–orbit coupling or phonons, as the bare bands' conductivity masses, averaged over each edge's carriers at 300 K", "program": "The DFT code and BoltzTraP2 26.3.1"}, "notes": ["A carrier's mass is the harmonic mean over directions.", "The distance to the next band is the least at one k-point, among the states within 0.1 eV of the edge.", "A density-of-states mass gives the effective density of states at 300 K, and can lie under the conductivity mass where a band isn't parabolic.", "Values are capped at 50 mₑ. A heavier mass is only rough, and the interpolation's noise can make it far too light.", "Coordinates of k are in the reciprocal axes of the conventional cell."], "caution": "The crystal's structure or ground state is in some doubt; see the notes after the results.", "structure": {"cell": {"a": 6.778, "b": 14.115, "c": 8.426, "beta": 121.77}, "sites": [["C", "2a", 0, 0.0014, 0], ["C", "2a", 0.014, 0.3439, 0.5289], ["C", "2a", 0.0442, 0.1711, 0.535], ["C", "2a", 0.0626, 0.0917, 0.0668], ["C", "2a", 0.1309, 0.0785, 0.6055], ["C", "2a", 0.1912, 0.281, 0.223], ["C", "2a", 0.2149, 0.4132, 0.5944], ["C", "2a", 0.2158, 0.2645, 0.8289], ["C", "2a", 0.2625, 0.1082, 0.2451], ["C", "2a", 0.3204, 0.201, 0.3226], ["C", "2a", 0.3419, 0.061, 0.7764], ["C", "2a", 0.3519, 0.4261, 0.8057], ["C", "2a", 0.4035, 0.0293, 0.3441], ["C", "2a", 0.4243, 0.33, 0.903], ["C", "2a", 0.5118, 0.2153, 0.5037], ["C", "2a", 0.5613, 0.49, 0.8699], ["C", "2a", 0.8632, 0.1744, 0.3416], ["H", "2a", 0.0844, 0.2972, 0.8497], ["H", "2a", 0.1419, 0.4811, 0.5265], ["H", "2a", 0.2591, 0.196, 0.8972], ["H", "2a", 0.235, 0.4596, 0.8422], ["H", "2a", 0.3299, 0.3884, 0.5483], ["H", "2a", 0.4604, 0.1181, 0.8539], ["H", "2a", 0.4994, 0.3384, 0.0531], ["H", "2a", 0.5081, 0.4408, 0.302], ["H", "2a", 0.5576, 0.2977, 0.8844], ["H", "2a", 0.5645, 0.0406, 0.4763], ["H", "2a", 0.6545, 0.5002, 1.0211], ["H", "2a", 0.6834, 0.4579, 0.8379], ["H", "2a", 0.8432, 0.0089, 0.3648], ["H", "2a", 0.8898, 0.3707, 0.5638], ["H", "2a", 0.9248, 0.333, 0.3786], ["H", "2a", 0.955, 0.1506, 0.9837], ["N", "2a", 0.0829, 0.3471, 0.1407], ["N", "2a", 0.0998, 0.253, 0.6259], ["N", "2a", 0.6694, 0.2239, 0.6557], ["N", "2a", 0.7128, 0.1697, 0.1874]], "relaxed_in": "r²SCAN+rVV10", "starting_structure": "a measured one from the Crystallography Open Database"}, "values": {"electron_mass_mₑ": 6.4, "electron_masses_by_direction_mₑ": {"at 3° from c": 3.6, "at 3° from the normal to the bc plane": 5.8, "along b": "over 50"}, "electron_density_of_states_mass_mₑ": 4.4, "effective_density_of_conduction_states_at_300_K_per_cm3": 2.3e+20, "conduction_bottom_at": "Γ", "distance_to_the_next_conduction_band_eV": 0.1, "hole_mass_mₑ": 9.8, "hole_masses_by_direction_mₑ": {"along c": 4.4, "along b": 24, "normal to the bc plane": 26}, "hole_density_of_states_mass_mₑ": 6.4, "effective_density_of_valence_states_at_300_K_per_cm3": 4.1e+20, "valence_top_at": "zone-boundary point k = (0.5, 0.5, 0)", "distance_to_the_next_valence_band_eV": 0.03}, "ground_state": {"method": "r²SCAN+rVV10", "program": "dft", "energy_above_hull_meV_per_atom": 239, "magnetic_order": "none"}, "notes_on_the_results": {"notes": ["Electrons, whose edge lies at Γ: 3.58 mₑ at 3° from c, 5.80 at 3° from the normal to the bc plane and 59 along b, with a harmonic mean of 6.40. Their density-of-states mass, with all bands and valleys, is 4.39 mₑ. At the edge's own wavevector, the next band lies 0.31 eV higher. Among the states within 0.1 eV of the edge, that vertical distance falls to about 0.10 eV.", "The remaining notes are on the crystal's structure and ground state.", "In our tests on crystals of molecules, so narrow a gap in r²SCAN+rVV10 was typically 25 to 40% narrower than HSE06's, which may itself be too narrow."], "on_the_method": {"known_error": "We have no test on crystals of molecules or on bands as narrow as its electrons' and holes', whose masses depend strongly on the functional, and whose real carriers often hop as small polarons."}}, "run_times": {"this_property": ["r²SCAN+rVV10 single point with band energies, 4 runs (74 atoms, 20 k-points): from 27 s (bands at 32 k-points) to 1.8 min (bands at 320 k-points) on 16 vCPUs (AMD EPYC), summing to 4.7 min.", "BoltzTraP2, band interpolation and Boltzmann transport (74 atoms, 4 bands, 202 irreducible k-points): 2 s on 4 vCPUs (AMD EPYC).", "Together these used 75 vCPU-minutes."]}}